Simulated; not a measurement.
{"material": "amorphous Zr₅₀N₃₁Al₁₉", "nominal_atomic_percent": {"Al": 19.0, "N": 31.0, "Zr": 50.0}, "how_its_cells_were_made": "The learned potential PET-MAD-S 1.6 cooled 6 melts of about 100 atoms (starting temperature 3400 to 3700 K) at 75 to 82 K/ps, with its pressure corrected to DFT's, to 45% of their starting temperature, and then to 300 K in a few ps. VASP, in r²SCAN at one k-point, without spin, then relaxed each glass's atoms and volume at 0 K. Springs keep nitrogen atoms from pairing while a cell is hot, so a real melt might lose that nitrogen as gas. So fast a quench leaves more disorder than a real glass has, and the composition may really crystallise or unmix.", "cell": "Number 5 of 6. One cell's values scatter about the glass's.", "atoms_in_the_cell": {"Al": 19, "N": 31, "Zr": 50}, "structure": {"method": "A learned potential's quench, relaxed in r²SCAN by VASP.", "cubic_cell_side_angstrom": 11.765, "positions_angstrom": {"Al": [[1.56, 2.89, 3.23], [4.12, 10.73, 6.14], [9.4, 6.52, 2.79], [0.63, 5.53, 5.49], [11.73, 0.9, 8.97], [2.76, 4.0, 5.21], [4.25, 6.8, 1.97], [6.37, 2.75, 5.33], [11.67, 7.63, 8.84], [11.1, 10.19, 8.17], [4.87, 4.66, 8.82], [8.86, 11.19, 1.34], [0.14, 6.96, 3.45], [4.25, 9.58, 3.67], [0.03, 0.26, 6.3], [11.29, 7.26, 0.84], [7.56, 5.08, 1.59], [2.25, 1.17, 5.16], [7.96, 4.93, 5.42]], "N": [[8.39, 8.17, 3.23], [0.46, 4.2, 8.67], [2.05, 1.4, 0.07], [7.9, 1.16, 1.52], [0.71, 10.66, 2.65], [9.79, 2.31, 3.93], [8.01, 2.3, 9.89], [10.61, 3.68, 11.34], [8.33, 8.51, 10.54], [7.69, 9.64, 5.97], [9.14, 11.51, 11.16], [5.18, 11.19, 10.96], [7.04, 10.25, 1.31], [8.56, 4.88, 8.96], [4.38, 1.86, 2.26], [4.23, 8.09, 10.75], [5.57, 2.4, 11.46], [6.87, 6.65, 5.72], [2.56, 10.23, 0.53], [9.25, 11.16, 3.33], [6.98, 11.1, 8.77], [10.85, 1.13, 1.22], [1.78, 6.97, 9.41], [2.8, 10.11, 9.19], [3.99, 5.07, 1.18], [10.99, 4.13, 5.76], [1.91, 4.25, 11.45], [7.47, 6.03, 11.66], [4.57, 6.09, 3.79], [3.65, 1.4, 9.06], [6.25, 8.14, 8.31]], "Zr": [[11.27, 0.75, 3.36], [2.91, 7.09, 4.59], [7.19, 10.0, 3.56], [10.3, 5.42, 7.41], [0.36, 5.37, 10.52], [8.85, 7.72, 5.38], [9.67, 2.21, 6.11], [9.5, 10.73, 5.55], [11.66, 8.29, 6.01], [10.15, 3.32, 9.36], [10.48, 9.37, 2.82], [3.39, 5.97, 10.87], [5.12, 5.29, 5.91], [7.95, 8.13, 1.04], [0.69, 3.01, 6.88], [0.44, 11.3, 0.62], [3.12, 11.7, 10.73], [7.24, 6.25, 7.86], [6.26, 7.41, 10.42], [7.25, 10.41, 10.89], [5.02, 9.8, 9.04], [0.44, 2.74, 0.7], [2.23, 5.47, 7.77], [5.92, 0.74, 1.05], [6.53, 6.9, 3.61], [10.18, 9.59, 10.95], [2.13, 8.75, 10.66], [8.07, 1.3, 3.56], [3.7, 2.98, 0.52], [2.51, 8.58, 7.54], [4.78, 9.46, 0.72], [1.81, 5.32, 1.75], [6.8, 11.76, 6.67], [4.86, 0.81, 4.03], [2.34, 0.01, 7.87], [2.68, 0.21, 2.14], [9.22, 1.93, 0.1], [8.25, 9.18, 8.24], [4.16, 2.36, 7.15], [1.58, 10.2, 4.68], [10.63, 4.12, 3.73], [4.85, 4.02, 3.07], [9.18, 6.42, 10.33], [6.9, 4.04, 10.8], [7.4, 3.21, 7.86], [1.86, 8.74, 2.02], [5.83, 8.53, 6.26], [8.9, 0.46, 9.05], [2.1, 2.85, 9.65], [5.81, 1.24, 9.65]]}}, "density": {"method": "The volume that VASP's r²SCAN gave after the learned potential's quench.", "known_error": "Against 31 measured amorphous metals it was 3% high on average, and its root-mean-square error in a change was 9%.", "g_per_cm3": 5.62}, "resistivity": {"method": "Calculated by the Kubo–Greenwood formula, in r²SCAN without spin, by our plane-wave PAW DFT code, at 500 eV on a shifted 3×3×3 mesh. The formula's delta function is broadened to a half-width of 0.1 eV at 1/e of its height. The conductivity is averaged over the axes. The structure is VASP's relaxed one, with no thermal motion, so the temperature enters only by the Fermi function. Spin–orbit coupling, localisation beyond the cell, and a real sample's impurities, voids and surfaces are left out.", "known_error": "It narrowly missed our bar on 93 measured amorphous metals with under 40% of Mn, Fe and Co. It was about 10% low on average, and the root-mean-square error of the logarithm was 26% (32% among films), against 53% for one constant. By a split made afterwards, the 71 that are based on transition metals give 21% against 28%, with 83% of clearly different pairs in the right order, where our bar is 85%. All ten that measure over 300 µΩ cm came out at 0.4 to 0.7 of that. Only one of the 93 held nitrogen, and none was a boride or phosphide of an early transition metal.", "at_300_k_microohm_cm": 271.0, "at_other_broadenings_microohm_cm": {"0.05 eV": 282.0, "0.2 eV": 272.0, "0.4 eV": 255.0}, "notes_on_the_results": {"cautions": ["The ten checked alloys that were calculated at over 200 µΩ cm came out at 0.5 to 1.4 of their measured values, and mostly too low."]}}, "density_of_states": {"method": "Our sums over the same levels, in r²SCAN without spin, by our plane-wave PAW DFT code, each broadened by exp(−x²/s²) with s = 0.15 eV, and counting both spins.", "known_error": "It wasn't checked against measurements. A measured Sommerfeld coefficient is larger than the bare one, by the electrons' coupling to vibrations and spins.", "at_the_fermi_level_per_ev_and_atom": 0.43}, "run_times": ["r²SCAN ground state and Kubo–Greenwood sums in our DFT code (100 atoms): 154 s on 16 vCPUs (AMD EPYC)."]}